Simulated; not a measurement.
{"formula": "CoGeS", "space_group": "P2_1/c", "property": "effective masses", "method": {"name": "r²SCAN without spin–orbit coupling or phonons, as the bare bands' conductivity masses, averaged over each edge's carriers at 300 K", "program": "The DFT code and BoltzTraP2 26.3.1", "known_error": "We have no test on the edges of a gap that may lie between d levels, whose masses depend strongly on the functional."}, "notes": ["A carrier's mass is the harmonic mean over directions.", "The distance to the next band is the least at one k-point, among the states within 0.1 eV of the edge.", "Spin–orbit coupling splits a degenerate valence top, and can make the holes' density-of-states mass lighter.", "Coordinates of k are in the reciprocal axes of the conventional cell."], "caution": "Some of these results are doubtful; see the notes after them.", "structure": {"cell": {"a": 5.699, "b": 5.673, "c": 5.723, "beta": 112.07}, "sites": [["Co", "4e", 0.2082, 0.0106, 0.1983], ["Ge", "4e", 0.3555, 0.6344, 0.1257], ["S", "4e", 0.1534, 0.1296, 0.8191]], "relaxed_in": "r²SCAN", "starting_structure": "a calculated one from the Alexandria database"}, "values": {"electron_mass_mₑ": 2.3, "electron_masses_by_direction_mₑ": {"at 9° from the normal to the ab plane": 1.5, "at 9° from a": 3.1, "along b": 3.4}, "electron_density_of_states_mass_mₑ": 4.9, "effective_density_of_conduction_states_at_300_K_per_cm3": 2.7e+20, "conduction_bottom_at": "near k = (0.08, 0, 0.06)", "distance_to_the_next_conduction_band_eV": 0.3, "hole_mass_mₑ": 0.56, "hole_masses_by_direction_mₑ": {"at 4° from [10−1]": 0.41, "along b": 0.49, "at 4° from [101]": 1.1}, "hole_density_of_states_mass_mₑ": 1.2, "effective_density_of_valence_states_at_300_K_per_cm3": 3.5e+19, "valence_top_at": "zone-boundary point k = (0.5, 0.5, −0.5)", "distance_to_the_next_valence_band_eV": 0.0}, "ground_state": {"method": "r²SCAN", "program": "dft", "energy_above_hull_meV_per_atom": 22, "magnetic_order": "none"}, "notes_on_the_results": {"notes": ["Two bands meet at the valence top.", "HSE06 puts the conduction bottom near k = (0.13, 0.13, 0.13), so the electrons' masses may differ from these.", "The gap of these bands, 0.22 eV, is well under HSE06's with spin–orbit coupling, 0.42, but HSE06 can overstate the gaps of such compounds, so either may be the nearer.", "The remaining notes are on the crystal's structure and ground state.", "Learned potentials relaxed some other structures of this formula and put them higher, and DFT didn't calculate them, so one may still be lower.", "In r²SCAN, a gap as narrow as this crystal's is often half the real one, or less."]}, "run_times": {"this_property": ["r²SCAN single point with band energies, 5 runs (12 atoms, 150 k-points): from 7 s (bands at 96 k-points) to 19 s (bands at 287 k-points) on 16 vCPUs (AMD EPYC), summing to 69 s.", "r²SCAN single point with band energies (12 atoms, 150 k-points, bands at 1 k-point): 14 s on 4 vCPUs (AMD EPYC).", "BoltzTraP2, band interpolation and Boltzmann transport (12 atoms, 5 bands, 603 irreducible k-points): 10 s on 4 vCPUs (AMD EPYC).", "Together these used 20 vCPU-minutes."]}}